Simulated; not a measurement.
{"formula": "CrFeRuSi", "space_group": "F-43m", "property": "orbital make-up of the electronic states", "method": {"name": "r²SCAN, with Löwdin's projections of the states", "program": "our DFT code", "known_error": "In our tests on 61 crystals, our DFT code and VASP agreed within 0.05 eV on a centre and 1 point on a share nine times in ten, but another choice of orbitals often changes a share by 10 to 60% of itself, and typically moves a centre by 0.1 eV, or by 0.3 for an early metal's d and 0.7 for a metal's p."}, "notes": ["Our DFT code projects the states on free atoms' orbitals, made orthogonal by Löwdin's method, and our own script averages over energy, so counts and shares are approximate.", "A shell's centre is the mean energy of the middle 80% of its filled states, over all its element's atoms, and its marks are the means around their 10% and 90% points. Its count includes its share of the bonds, so a formally empty shell has one too.", "Energies are from the valence-band top, and states are counted down to −12 eV, or −17 for Cr 3d and Si 3p. A shell may have gaps between its marks, so its centre is a mean and needn't be a level. Weight in a distant band can pull a mark far out, and the centre too.", "The shares of the highest filled and the lowest empty state are means over any states that are degenerate with them. Those within 0.3 eV can differ, since a flatter band nearby can outweigh that state.", "The rest of the states lies in shells that aren't named, such as most elements' outer s, or in no orbital, as between the atoms. Most metals' empty p shells aren't projected on, so their neighbours' counts and shares take in part of that weight.", "The remaining notes are on the crystal's structure and ground state.", "r²SCAN puts the magnetic metals Cr, Fe and Co too low in energy beside many of their compounds, so one that has been made can seem unstable, most of all where that element is among its competing phases.", "In an intermetallic compound, boride, carbide or silicide of a transition metal, the gap in r²SCAN can be too wide as well as too narrow.", "r²SCAN can choose the wrong magnetic order, or give one to a crystal that really has none."], "structure": {"cell": {"a": 5.739}, "sites": [["Cr", "4a", 0, 0, 0], ["Fe", "4c", 0.25, 0.25, 0.25], ["Ru", "4d", 0.75, 0.75, 0.75], ["Si", "4b", 0.5, 0.5, 0.5]], "relaxed_in": "r²SCAN", "starting_structure": "a calculated one from the Open Quantum Materials Database"}, "values": {"filled_shells": {"Cr 3d": {"electrons_per_atom": 5.0, "centre_eV": -2.26, "lower_mark_eV": -5.3, "upper_mark_eV": -0.5}, "Fe 3d": {"electrons_per_atom": 7.0, "centre_eV": -1.8, "lower_mark_eV": -4.2, "upper_mark_eV": -0.7}, "Ru 4d": {"electrons_per_atom": 7.5, "centre_eV": -3.36, "lower_mark_eV": -5.8, "upper_mark_eV": -1.2}, "Si 3p": {"electrons_per_atom": 2.9, "centre_eV": -4.66, "lower_mark_eV": -6.6, "upper_mark_eV": -1.7}}, "shares_within_0.3_eV_of_the_valence_band_top_percent": {"Cr 3d": 42, "Fe 3d": 35, "Ru 4d": 17, "Si 3p": 2, "the rest": 4}, "shares_within_0.3_eV_of_the_conduction_band_bottom_percent": {"Cr 3d": 39, "Fe 3d": 36, "Ru 4d": 18, "Si 3p": 5, "the rest": 2}, "shares_of_the_highest_filled_state_percent": {"Fe 3d": 47, "Cr 3d": 23, "Ru 4d": 22, "the rest": 8}, "shares_of_the_lowest_empty_state_percent": {"Cr 3d": 49, "Fe 3d": 31, "Ru 4d": 14, "Si 3p": 4, "the rest": 1}}, "ground_state": {"method": "r²SCAN", "program": "our DFT code", "energy_above_hull_meV_per_atom": 99, "magnetic_order": "antiferromagnetic"}, "run_times": {"this_property": ["Our DFT code, r²SCAN single point with density of states (8 atoms, 9×9×9 k-mesh, 16×16×16 k-mesh for the density of states, spin-polarised): 44 s on 16 vCPUs (AMD EPYC)."]}}